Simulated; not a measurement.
{"formula": "SmZn", "space_group": "Pm-3m", "property": "surface energy and work function", "of": {"face": "(1 1 1)", "termination": "half a plane of Zn, with Sm at 1.04 Å beneath it as cut"}, "method": {"name": "r²SCAN on a slab", "program": "our DFT code", "known_error": "In our r²SCAN tests on four faces of Fe and Ni, work functions were 0.25 to 1.0 eV too low, and Fe's mean surface energy matched measurement; other magnets' are untested."}, "notes": ["The slab was started in the crystal's magnetic order, and no other was tried at the face.", "The surface stress is rough: in our test on one face of a metal, it went from 0.8 to 1.9 N/m with the mesh and the thickness.", "The cut leaves half of one plane on each side, and a face that ends in a whole plane can have very different values.", "The cut breaks 26.5 Sm–Zn (3.13 Å) and 13.2 Sm–Sm (3.62 Å) bonds per nm², for the two new faces together.", "The slab is bare and stoichiometric. A learned potential (PET-OMat) chose its cut and starting positions, from which r²SCAN relaxed it. A reconstruction may have been missed, and no other thickness was tried.", "The remaining notes are on the crystal's structure and ground state.", "Sm is calculated as trivalent, with its 4f electrons held in the core, so their moment and levels are left out. Its PAW file is pslibrary's, regenerated with an added f projector that was set by agreement with VASP."], "caution": "The crystal's structure or ground state is in some doubt; see the notes after the results.", "structure": {"cell": {"a": 3.619}, "sites": [["Sm", "1a", 0, 0, 0], ["Zn", "1b", 0.5, 0.5, 0.5]], "relaxed_in": "r²SCAN", "starting_structure": "a measured one from the Crystallography Open Database", "slab": {"atoms": 28, "thickness_A": 14.6, "surface_cell": {"a": 5.12, "b": 8.86, "gamma": 90.0}}}, "values": {"surface_energy_J_per_m2": 1.15, "work_function_eV": 3.09, "tensile_surface_stress_averaged_over_directions_N_per_m": 1.2, "outer_atoms_move_out_from_slab_middle_A": {"Zn": -0.38}}, "ground_state": {"method": "r²SCAN", "program": "our DFT code", "energy_above_hull_meV_per_atom": 0, "magnetic_order_without_4f_moments": "ferromagnetic", "kind_of_order_is_decided_in_this_method": false}, "notes_on_the_results": {"notes": ["Another cut of this face gives 1.17 J/m², as the mean of its two sides.", "The remaining notes are on the crystal's structure and ground state.", "The magnetic order is undecided, since the lowest states are too close to rank with confidence. DFT often gives a metal weak moments, outside its 4f shells, that the real one lacks, so this one's may not be real. In the real crystal, ordered 4f spins can induce such weak moments, and set their order."]}, "run_times": {"this_property": ["The learned potential PET-OMat, first guess at the structure, which DFT may not use (2 atoms): 7 s on 4 vCPUs (AMD EPYC).", "The learned potential PET-OMat, screening and relaxations of candidate slabs, 3 runs (at most 96 atoms): from 23 s (1 face) to 34 s (7 faces) on 16 vCPUs (AMD EPYC), summing to 87 s.", "Our DFT code, r²SCAN relaxation in a fixed cell, 2 runs (spin-polarised, cell with vacuum): 60 s (8 atoms, 100 k-points, 3 steps) and 1.9 min (12 atoms, 80 k-points, 4 steps) on 4 vCPUs (Intel Xeon 6975P-C).", "Our DFT code, r²SCAN relaxation in a fixed cell, 2 runs (spin-polarised, cell with vacuum): 63 s (14 atoms, 64 k-points, 4 steps) and 3.5 min (28 atoms, 40 k-points, 5 steps) on 16 vCPUs (AMD EPYC).", "Our DFT code, r²SCAN single point, 3 runs (spin-polarised, cell with vacuum): from 44 s (14 atoms, 121 k-points) to 4.8 min (28 atoms, 77 k-points) on 16 vCPUs (AMD EPYC), summing to 6.6 min.", "Our DFT code, r²SCAN single point, 9 runs (spin-polarised): from 50 s (2 atoms, 4,050 k-points) to 4.7 min (4 atoms, 2,464 k-points) on 4 vCPUs, summing to 20 min.", "Together these used 4.9 vCPU-hours.", "These runs were for 4 cuts of its faces together."]}}